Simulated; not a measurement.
{"formula": "Pd7SnSb2As2", "space_group": "I4/mmm", "property": "optical response and colour of a metal", "method": {"name": "r²SCAN", "program": "dft", "known_error": "In our tests on 21 metals, its reflectance near 633 nm missed the measured one by 4 percentage points in the median, but by 19 to 28 in copper, TiN and AuAl₂, and in an earlier test by 38 in VN."}, "notes": ["The spectrum is that of independent particles, without local fields or spin–orbit coupling. The free electrons' damping isn't calculated, but taken as 0.1 eV. The transitions between bands are smeared by 0.1 eV, and their lifetimes, which would smooth peaks and dips, are left out.", "A reflectance is a flat surface's at normal incidence, and the colour is that of its mirror reflection in daylight. They and ε are means over polarisations. The film is free-standing and has that mean ε, and the sunlight is AM1.5G. The sphere is far smaller than the wavelength, and a value for a range is a mean over photon energy.", "The lowest plasmon is taken as the first energy at which ε₁ rises through zero with an ε₂ under 2, or under 5 if that zero is sharp. The strongest peak of energy loss can lie far higher. Over 8 eV ε₁ often grazes zero, so the plasmon can be many eV wide, and another zero could have counted. Its energy hasn't been tested against measurement."], "structure": {"cell": {"a": 3.907, "c": 30.433}, "sites": [["Pd", "2a", 0, 0, 0], ["Pd", "4e", 0, 0, 0.1986], ["Pd", "8g", 0, 0.5, 0.0691], ["Sn", "2b", 0, 0, 0.5], ["Sb", "4e", 0, 0, 0.2863], ["As", "4e", 0, 0, 0.1178]], "relaxed_in": "r²SCAN", "starting_structure": "a calculated one from the Alexandria database"}, "values": {"unscreened_plasma_energy_of_free_electrons_eV": 4.41, "least_unscreened_plasma_energy_over_polarisations_eV": 1.21, "polarisation_of_plasmon_and_onset": "across c", "lowest_plasmon_eV": 14.7, "interband_onset_eV": null, "reflectance_percent": {"450 nm": 64, "550 nm": 68, "633 nm": 69, "650 nm": 69}, "permittivity_at_633_nm": {"ε1": -14, "ε2": 24}, "interband_ε2": {"0.5 eV": 44, "0.75 eV": 44, "1 eV": 52, "1.25 eV": 48, "1.5 eV": 40, "2 eV": 23, "3 eV": 9.1, "5 eV": 5.0}, "plasmonic_quality_−ε1/ε2_at_633_nm": 0.58, "colour_CIELAB": {"L*": 86, "a*": 0, "b*": 3, "C*": 3}, "sunlight_absorbed_by_an_opaque_piece_percent": 32, "daylight_through_a_10_nm_film_percent": 21, "width_of_hyperbolic_range_eV": 0.28, "absorption_of_a_small_sphere_in_water_um2_per_um3": {"400 to 700 nm": 16, "700 to 1350 nm": 3.2}, "mean_interband_ε2_from_800_to_2500_nm": 46}, "ground_state": {"method": "r²SCAN", "program": "dft", "energy_above_hull_meV_per_atom": 53, "magnetic_order": "none"}, "notes_on_the_results": {"notes": ["The free electrons' plasma energy is 4.41 eV (5.3 across c and 1.2 along c). The plasmon is given for light polarised across c, where the crystal conducts best. That polarisation's ε₁ first rises through zero at 7.54 eV, but with an ε₂ of 2.9 that is too damped to count as a plasmon. With such a loss a zero counts only if its width is under a fifth of its energy, and this one's width is more than that energy. The lowest zero that is sharp, or has little loss, is the plasmon at 14.70 eV.", "Up to 8 eV, the mean ε₂ of the transitions between bands has a local peak of 52 at 1.0 eV. For light polarised across c, the ε₂ of the transitions between bands is already over 1 at 0.3 eV, the lowest energy that is looked at, so no onset is given. A clear window, in which it stays under 1 just above the plasmon, is looked for only where the plasmon lies under 5 eV.", "At 633 nm, depending on the polarisation, it reflects 71% across c and 66% along c, a contrast of 5 points.", "The absorption of a small sphere of it in water has no strong, clear peak between 0.5 and 5 eV, but rises to 85 μm² per μm³ by 5 eV. The sphere's plasmon needs ε₁ near −3.5 and a small ε₂.", "From 0.3 eV, the lowest energy that is looked at, to 0.58 eV the crystal is hyperbolic: ε₁ is negative for one polarisation and positive for another, and in both larger in size than ε₂. The loss matters least at 0.32 eV, where ε is −221 + 148i across c and 61 + 33i along c. Its upper end is set by the negative ε₁, and just beyond it ε is −52 + 52i across c."]}, "run_times": {"this_property": ["r²SCAN single point with independent-particle optics (12 atoms, 256 k-points, 128-point k-mesh for the optics, 207 bands, k·p interpolation between the k-points): 72 s on 4 vCPUs (AMD EPYC)."]}}